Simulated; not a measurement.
{"formula": "Zn2In2Sn", "space_group": "P2/m", "property": "plasma frequency and Fermi velocity", "method": {"name": "r²SCAN", "program": "The DFT code and BoltzTraP2 26.3.1", "known_error": "In our tests on 28 metals, its plasma frequencies missed the measured ones by 13% in the median and were mostly too high, most of all in the magnets Fe and FeSn, at 1.7 and 2.6 times the measured."}, "notes": ["BoltzTraP2 interpolated the bands from 1326 irreducible k-points. The sums over the Fermi surface are at 300 K, without spin–orbit coupling. The plasma frequency is Drude's, unscreened. All electrons are taken to have one mean free path λ, which isn't calculated. Correlations that make electrons heavier are left out.", "The remaining notes are on the crystal's structure and ground state.", "r²SCAN puts grey tin, the reference for Sn, about 0.1 eV per atom too far below white tin, the metal (against the real difference in Mehl et al., arXiv:2010.07168). So a metal's formation energy can be about 0.1 eV too high for each Sn atom, as our fit to measured intermetallics also finds, with a wide scatter. That changes its energy above the hull only where elemental Sn is a competing phase."], "caution": "The crystal's structure or ground state is in some doubt; see the notes after the results.", "structure": {"cell": {"a": 4.232, "b": 3.987, "c": 6.944, "beta": 106.4}, "sites": [["Zn", "2m", 0.2055, 0, 0.4043], ["In", "2n", 0.3705, 0.5, 0.7478], ["Sn", "1a", 0, 0, 0]], "relaxed_in": "r²SCAN", "starting_structure": "a calculated one from the Alexandria database"}, "values": {"plasma_frequency_eV": 8.58, "rms_fermi_velocity_1e5_m_per_s": 12.9, "resistivity_times_mean_free_path_1e-16_ohm_m2": 9.04, "lowest_plasma_frequency_eV": 8.16, "highest_plasma_frequency_eV": 8.98, "resistivity_times_mean_free_path_along_best_axis_1e-16_ohm_m2": 8.45, "resistivity_times_mean_free_path_along_worst_axis_1e-16_ohm_m2": 9.83}, "ground_state": {"method": "r²SCAN", "program": "dft", "energy_above_hull_meV_per_atom": 126, "magnetic_order": "none"}, "notes_on_the_results": {"notes": ["The plasma frequency is 8.98 eV along b, 8.59 at 8° from [101] and 8.16 at 20° from [10−1], with a root mean square of 8.58. On their own k-mesh, these sums have 0.38 states per eV and atom at the Fermi level.", "The resistivity times λ is 8.45 × 10⁻¹⁶ Ω m² along b, 8.95 at 18° from [101] and 9.83 at 10° from [10−1], with a harmonic mean of 9.04.", "The remaining notes are on the crystal's structure and ground state.", "The crystal's relaxation moved far from the starting structure."]}, "run_times": {"this_property": ["r²SCAN single point with band energies (5 atoms, 378 k-points, bands at 185 k-points): 16 s on 4 vCPUs (Intel Xeon).", "r²SCAN single point with band energies, 4 runs (5 atoms, 378 k-points): from 9 s (bands at 320 k-points) to 22 s (bands at 1,326 k-points) on 16 vCPUs (Intel Xeon), summing to 56 s.", "BoltzTraP2, band interpolation and Boltzmann transport, 3 runs (5 atoms, 6 bands): from 9 s (185 irreducible k-points) to 12 s (1,326 irreducible k-points) on 4 vCPUs (AMD EPYC), summing to 30 s.", "Together these used 18 vCPU-minutes."]}}